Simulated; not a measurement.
{"formula": "Li2CeSnBr8", "space_group": "P-1", "property": "orbital make-up of the electronic states", "method": {"name": "r²SCAN+rVV10, with Löwdin's projections of the states", "program": "our DFT code", "known_error": "In our tests on 61 crystals, our DFT code and VASP agreed within 0.05 eV on a centre and 1 point on a share nine times in ten, but another choice of orbitals often changes a share by 10 to 60% of itself, and typically moves a centre by 0.1 eV, or by 0.3 for an early metal's d and 0.7 for a metal's p."}, "notes": ["Our DFT code projects the states on free atoms' orbitals, made orthogonal by Löwdin's method, and our own script averages over energy, so counts and shares are approximate.", "A shell's centre is the mean energy of the middle 80% of its filled states, over all its element's atoms, and its marks are the means around their 10% and 90% points. Its count includes its share of the bonds, so a formally empty shell has one too.", "Energies are from the valence-band top, and states are counted down to −12 eV, or −17 for Ce 5d, Sn 5s, Sn 5p and Br 4p. A shell may have gaps between its marks, so its centre is a mean and needn't be a level. Weight in a distant band can pull a mark far out, and the centre too.", "The shares of the highest filled and the lowest empty state are means over any states that are degenerate with them. Those within 0.3 eV can differ, since a flatter band nearby can outweigh that state.", "The rest of the states lies in shells that aren't named, such as most elements' outer s, or in no orbital, as between the atoms. Most metals' empty p shells aren't projected on, so their neighbours' counts and shares take in part of that weight.", "The d shell of Ce is wide enough to take in part of the neighbours' states, so its weight in the filled states can be too high.", "These states are calculated without spin–orbit coupling, which would split Br 4p, Ce 4f and Sn 5p.", "The remaining notes are on the crystal's structure and ground state.", "r²SCAN leaves the 4f electron of trivalent Ce at the Fermi level, which can make an insulator a metal. A partly filled 4f shell has several states in r²SCAN, and a calculation can end in one that is up to 0.1 eV per atom above the lowest."], "caution": "The crystal's structure or ground state is in some doubt; see the notes after the results.", "values": {"filled_shells": {"Ce 5d": {"electrons_per_atom": 2.0, "centre_eV": null, "lower_mark_eV": null, "upper_mark_eV": -1.7}, "Ce 4f": {"electrons_per_atom": 1.0, "centre_eV": -1.5, "lower_mark_eV": -2.4, "upper_mark_eV": -0.1}, "Sn 5s": {"electrons_per_atom": 1.9, "centre_eV": -4.89, "lower_mark_eV": -7.1, "upper_mark_eV": -0.1}, "Sn 5p": {"electrons_per_atom": 1.4, "centre_eV": null, "lower_mark_eV": null, "upper_mark_eV": -2.3}, "Br 4p": {"electrons_per_atom": 5.4, "centre_eV": -2.18, "lower_mark_eV": -3.4, "upper_mark_eV": -1.2}}, "shares_within_0.3_eV_of_the_valence_band_top_percent": {"Br 4p": 60, "Sn 5s": 25, "Ce 4f": 9, "Ce 5d": 3, "the rest": 2}, "shares_within_0.3_eV_of_the_conduction_band_bottom_percent": {"Ce 4f": 95, "Br 4p": 4}, "shares_of_the_highest_filled_state_percent": {"Br 4p": 50, "Ce 4f": 28, "Sn 5s": 20, "the rest": 2}, "shares_of_the_lowest_empty_state_percent": {"Ce 4f": 100}}, "structure": {"cell": {"a": 6.739, "b": 6.841, "c": 8.681, "alpha": 72.39, "beta": 89.92, "gamma": 77.88}, "sites": [["Li", "2i", 0.4558, 0.347, 0.6738], ["Ce", "1a", 0, 0, 0], ["Sn", "1b", 0, 0, 0.5], ["Br", "2i", 0.0943, 0.2639, 0.6968], ["Br", "2i", 0.1192, 0.2337, 0.1825], ["Br", "2i", 0.3856, 0.7503, 0.0428], ["Br", "2i", 0.4084, 0.7399, 0.5701]], "relaxed_in": "r²SCAN+rVV10", "starting_structure": "a calculated one from the Alexandria database"}, "ground_state": {"method": "r²SCAN+rVV10", "program": "our DFT code", "energy_above_hull_meV_per_atom": 94, "magnetic_order": "none"}, "notes_on_the_results": {"notes": ["Part of Ce 5d lies far down, among the s bands, which pull its lower mark down to −14.4 eV, and can pull its centre too, which comes out at −4.07 eV, so neither is given as a value.", "Part of Sn 5p lies far down, among the s bands, which pull its lower mark down to −14.1 eV, and can pull its centre too, which comes out at −4.29 eV, so neither is given as a value.", "The remaining notes are on the crystal's structure and ground state.", "In r²SCAN+rVV10, a gap as narrow as this crystal's is often half the real one, or less.", "Its Ce comes out tetravalent, with no moment, which is doubtful in a compound without N, O, F or Cl: in our tests Ce was trivalent in all 30 such compounds that had a gap and a measured structure, though most of their formulas ask for that. So the real crystal, if it exists, may have moments on Ce, and then a narrower gap or none, whatever the method's usual error."]}, "run_times": {"this_property": ["Our DFT code, r²SCAN+rVV10 single point with density of states (12 atoms, 100 k-points, 567-point k-mesh for the density of states): 74 s on 16 vCPUs (Intel Xeon)."]}}